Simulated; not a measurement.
{"formula": "MgH4C4O6", "space_group": "I222", "property": "relaxed structure and formation energy", "method": {"name": "r²SCAN", "program": "dft", "known_error": "On oxides and halides in our tests, it missed measured formation enthalpies by 0.07 eV per atom and volumes by 1% on average. Its competing phases and elements may have used one too. Put on one zero, their energies agreed within 0.13 meV per atom in nine of ten, but about one magnetic run in fifty ended in another state."}, "notes": ["The hull is built from a list of measured and predicted phases of these elements, in the same method. Most of those were relaxed by a learned potential and then loosely by DFT, which in a few left the potential's cell as it was.", "The formation energy leaves out zero-point energy, which matters with so much hydrogen.", "An organic compound can lie far above the hull and still keep, since its bonds change only over high barriers.", "A label such as H1 counts that element's sites, in the structure's order.", "The formation energy is relative to hcp Mg, H₂ molecules, graphite and O₂ molecules.", "Another structure of this formula may hold other molecules, as an isomer does, and then isn't a form of the same compound.", "The gap in r²SCAN is typically 20 to 30% too narrow, by our tests."], "caution": "Some of these results are doubtful; see the notes after them.", "structure": {"cell": {"a": 5.014, "b": 9.224, "c": 11.443}, "sites": [["Mg", "4i", 0, 0, 0.2143], ["H", "8k", 0.1712, 0.3632, 0.0775], ["H", "8k", 0.13, 0.3402, 0.6188], ["C", "8k", 0.0478, 0.2673, 0.0639], ["C", "8k", 0.195, 0.2774, 0.8571], ["O", "8k", 0.192, 0.1372, 0.0895], ["O", "8k", 0.1977, 0.1014, 0.3466], ["O", "8k", 0.2194, 0.3392, 0.3117]], "relaxed_in": "r²SCAN", "before_relaxation": {"source": "a measured one from the Crystallography Open Database", "space_group": "I222", "cell": {"a": 5.171, "b": 9.359, "c": 11.765}, "sites": [["Mg", "4i", 0, 0, 0.2176], ["H", "8k", 0.128, 0.344, 0.076], ["H", "8k", 0.164, 0.348, 0.603], ["C", "8k", 0.0437, 0.2679, 0.0645], ["C", "8k", 0.1924, 0.2774, 0.8581], ["O", "8k", 0.1882, 0.136, 0.0895], ["O", "8k", 0.2001, 0.1007, 0.3486], ["O", "8k", 0.2263, 0.3388, 0.3101]]}}, "values": {"formation_energy_eV_per_atom": -1.145, "energy_above_hull_meV_per_atom": 146, "cohesive_energy_eV_per_atom": 5.05, "band_gap_eV": 4.95, "gap_is_direct": false, "least_direct_gap_eV": 5.17, "density_g_per_cm3": 2.16, "volume_Å3_per_atom": 8.82, "magnetic_order": "none", "dimensions_of_bonding": 3, "is_polar": false, "nearest_neighbours_Å": {"H–O": 0.98, "H–C": 1.09, "C–O": 1.25, "Mg–O": 2.04}, "neighbours": {"Mg": "6 O (2 at 2.04, 2 at 2.07 and 2 at 2.14 Å) [MgO₆ octahedron, angles 78 to 96°]", "H1": "1 C at 1.09 Å", "H2": "1 O at 0.98 Å, facing 1 O at 1.92 Å (O–H···O 167°)", "C1": "1 H at 1.09 Å, 1 O at 1.43 Å and 2 C at 1.52 and 1.54 Å", "C2": "2 O at 1.25 and 1.27 Å (125° apart) and 1 C at 1.52 Å", "O1": "1 H at 0.98 Å, 1 C at 1.43 Å and 1 Mg at 2.14 Å", "O2 and O3": "1 C at 1.25 to 1.27 Å and 1 Mg at 2.04 to 2.07 Å"}, "lowest_mixture_of_other_formulas": [{"formula": "H2O", "space_group": "Cmc2_1", "share_of_atoms": 0.4, "formation_energy_eV_per_atom": -1.045, "structure_is_from": "the Materials Project"}, {"formula": "MgCO3", "space_group": "R-3c", "share_of_atoms": 0.333, "formation_energy_eV_per_atom": -2.211, "structure_is_from": "the Materials Project"}, {"formula": "C", "share_of_atoms": 0.167}, {"formula": "CO2", "space_group": "Pa-3", "share_of_atoms": 0.1, "formation_energy_eV_per_atom": -1.365, "structure_is_from": "the Materials Project"}], "energy_above_that_mixture_meV_per_atom": 146}, "measured": ["Measured at an unlisted temperature: a = 5.171 Å, b = 9.359 Å and c = 11.765 Å (Kam et al., Crystal Growth & Design, 2007; COD 4504372). The relaxed volume is 7.0% smaller. In the measured cell, the relaxed fractional coordinates put every atom but H within 0.05 Å of its measured place, and every H within 0.29 Å. A measured place of H is often rough, above all where it was found with X-rays, which hardly see H and put it too near the atom that it is bonded to.", "Measured: volume 9.49 Å³/atom (273 K, diffraction)."], "notes_on_the_results": {"notes": ["DFT reaches this structure both by itself and after a learned potential has taken the relaxation's first steps. No distortion of lower symmetry was looked for, except any that an order of spins or orbitals brings, so the crystal may be unstable against one.", "Its volume ends 7% smaller than in the measured structure from which it began, which is beyond the usual error.", "Another structure of this formula, a measured one (COD 4504376) in space group C2/c, lies 9 meV per atom below the crystal. That structure has a formation energy of −1.155 eV per atom and 9.5 Å³ per atom, and is listed with 30 atoms in its primitive cell. On its own mesh of k-points, that structure's gap is 4.7 eV in r²SCAN.", "The relaxed crystal is itself among the listed phases, and the Materials Project or the COD lists a sample in its space group.", "No moments survive from a start with parallel spins.", "The band gap is indirect, from Γ to a point near k = (0.38, 0, 1). The least direct gap lies at Γ. Here k is in the reciprocal axes of the conventional cell."]}, "run_times": {"relaxation_and_ground_state": ["The learned potential PET-MAD, first guess at the structure, which DFT may not use (30 atoms): 12 s on 4 vCPUs (Intel Xeon).", "r²SCAN single point, 2 runs (30 atoms, 45 k-points, spin-polarised): 24 to 25 s each on 4 vCPUs (AMD EPYC).", "r²SCAN single point (30 atoms, 160 k-points): 23 s on 16 vCPUs (AMD EPYC).", "r²SCAN relaxation, 2 runs (30 atoms, 10 steps): 11 s (24 k-points) and 13 s (45 k-points) on 16 vCPUs (AMD EPYC).", "r²SCAN single point with band energies, 3 runs (30 atoms, 45 k-points): from 9 s (bands at 37 k-points) to 14 s (bands at 52 k-points) on 16 vCPUs (AMD EPYC), summing to 34 s.", "Together these used 26 vCPU-minutes."]}}